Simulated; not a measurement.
{"formula": "Cs2CaThS4", "space_group": "P2/m", "property": "spin–orbit splittings at the band edges", "method": {"name": "r²SCAN with spin–orbit coupling", "program": "dft", "known_error": "In our tests on 11 semiconductors with no atom heavier than tellurium, r²SCAN's split-off energies were typically 5% under the measured ones (in Carrier and Wei, arXiv:cond-mat/0403409), while its gaps are usually too narrow, and its spin splittings have had only one test against measurement (Sakano et al., arXiv:1205.3005)."}, "notes": ["The bands, and so the gap, were made self-consistent with spin–orbit coupling, with no atom moved.", "The crystal has an inversion, which with time reversal keeps every level twofold, so no band's spins are split.", "Coordinates of k are in the reciprocal axes of the conventional cell.", "The remaining notes are on the crystal's structure and ground state.", "The gap in r²SCAN+rVV10 is typically 20 to 30% too narrow, by our tests."], "values": {"r²SCAN_gap_without_the_coupling_eV": 2.47, "r²SCAN_gap_with_the_coupling_eV": 2.47, "valence_top_at": "zone-boundary point k = (0.5, 0, −0.5)", "conduction_bottom_at": "Γ", "valence_spin_splitting_meV": 0, "valence_spin_splitting_coefficient_α_eV_Å": 0, "conduction_spin_splitting_meV": 0, "conduction_spin_splitting_coefficient_α_eV_Å": 0}, "structure": {"cell": {"a": 7.199, "b": 4.229, "c": 8.391, "beta": 106.92}, "sites": [["Cs", "1a", 0, 0, 0], ["Cs", "1e", 0.5, 0.5, 0], ["Ca", "1f", 0, 0.5, 0.5], ["Th", "1g", 0.5, 0, 0.5], ["S", "2m", 0.2393, 0, 0.6848], ["S", "2n", 0.2784, 0.5, 0.313]], "relaxed_in": "r²SCAN+rVV10", "starting_structure": "a calculated one from the Alexandria database"}, "ground_state": {"method": "r²SCAN+rVV10", "program": "dft", "energy_above_hull_meV_per_atom": 0, "magnetic_order": "none"}, "notes_on_the_results": {"notes": ["Without the coupling, neither edge is a threefold level that lies clear of the other bands, so no split-off energy is given."]}, "run_times": {"this_property": ["r²SCAN single point, 2 runs (8 atoms): 7 s (36 k-points) and 31 s (168 k-points) on 4 vCPUs (Intel Xeon).", "r²SCAN single point with band energies, 2 runs (8 atoms, 36 k-points): 8 s (bands at 20 k-points) and 17 s (bands at 100 k-points) on 4 vCPUs.", "r²SCAN+SOC single point with band energies (8 atoms, 36 k-points, with a search for the band edges over many further k-points): 8 s on 16 vCPUs (AMD EPYC).", "Together these used 6.3 vCPU-minutes."]}}